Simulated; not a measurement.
{"material": "amorphous Ti₀.₇Si₀.₃O₂ on InAlAs₂", "family": "amorphous insulators on silicon, germanium and other cubic channels", "design": {"channel": "InAlAs2", "host": "Ti", "guest": "Si", "share": 0.3, "nitrogen": 0}, "what": "one cell of amorphous Ti₀.₇Si₀.₃O₂", "formula": "Ti25O72Si11", "method": "Quenched from the melt with the learned potential PET-MAD, which also gave the vibrations, and relaxed with its cell in r²SCAN (our DFT code). The gap with vibrations is from one snapshot, so its difference from the gap at rest is noisy. A gap is at Γ. It passes over one filled level for every 20 anions, and up to as many empty ones that are spread over fewer than ten atoms. The number of empty levels that are passed over is 1 in r²SCAN, 2 in HSE06, and in dielectric-dependent PBE0 0 at rest and 4 in the snapshot. So those four gaps may not all end on the same level. With no empty level passed over in each, and the same filled ones, the gaps would be 3.61, 4.84, 6.47 and 6.28 eV. Our DFT code is version 0.2.0, and VASP is version 6.6.1, in our patched build r10. PET-MAD gives forces in two ways, as the gradient of its energy and by a quicker direct prediction, which needn't agree with it. This cell was quenched with the gradient, and the glasses in the method's own check against measurements with the direct forces. The optical permittivity is from r²SCAN in VASP.", "check_against_measurements": {"summary": "This method failed its check, against internal photoemission from one group on 12 channels and photoemission from seven groups on silicon. Between channels, a change in the insulator's conduction edge over the channel's valence edge was 0.68 eV off (root mean square), where 0.5 was allowed and predicting no change gives 0.70. A change of insulator was 0.69 eV off for electrons, against 0.64, and 0.87 for holes, against 0.92. Without silica, both were about twice as far off as predicting no change. Against internal photoemission, the conduction edges of insulators other than silica lay 0.5 eV too low on silicon, on average, and 0.5 eV too high on germanium. Barriers for holes were 0.7 eV too high on average, and Al₂O₃'s and HfO₂'s on silicon 0.9 to 2.3 eV too high. Nine of the alloy channels weren't compared, SiGe among them. The channel's gap, which the barrier for electrons subtracts, is unchecked, as are the density, the permittivity and the bonds.", "properties": {}}, "caveats": ["By our own rule, a cell is partly crystallised if its cations' strongest Bragg peak is over half a perfect crystal's. Glassy ones have 0.15 to 0.4 of it, and some lie between.", "The hybrid's gaps of these glasses can miss those of real films by about 2 eV either way. Silica's is 9.9 eV against a measured 8.9 (Afanas'ev and Stesmans, 2000)."], "quench_ps": 13.8, "partly_crystallised": false, "density_g_cm3": 2.41, "optical_permittivity_zz": 2.979, "gap_ev": {"r2scan": 3.66, "hse06": 4.94, "dielectric_dependent_pbe0": 6.471, "dielectric_dependent_pbe0_with_vibrations": 6.531}, "cations": {"Si": {"anions_around": 4.0, "median_bond_angstrom": 1.627}, "Ti": {"anions_around": 4.44, "median_bond_angstrom": 1.83}}, "largest_force_left_ev_angstrom": 0.051, "structure_from_learned_potential": {"lattice_angstrom": [[12.165, 0.0, 0.0], [0.0, 12.165, 0.0], [0.0, 0.0, 12.165]], "sites_fractional": [["Ti", 0.4132, 0.0345, 0.6815], ["O", 0.8054, 0.6476, 0.1392], ["O", 0.9524, 0.1455, 0.494], ["Ti", 0.1206, 0.7895, 0.2142], ["Ti", 0.2366, 0.8415, 0.8193], ["Ti", 0.1676, 0.6073, 0.7806], ["O", 0.8757, 0.7589, 0.3699], ["Ti", 0.7468, 0.8569, 0.3672], ["Ti", 0.8668, 0.2217, 0.2269], ["O", 0.2022, 0.4493, 0.307], ["Si", 0.6408, 0.0878, 0.3096], ["O", 0.5782, 0.3151, 0.5565], ["O", 0.6515, 0.9879, 0.397], ["Si", 0.236, 0.9891, 0.0598], ["Ti", 0.4965, 0.0134, 0.0826], ["Si", 0.5791, 0.8098, 0.946], ["Ti", 0.0422, 0.7923, 0.666], ["O", 0.0849, 0.8885, 0.793], ["Ti", 0.0304, 0.4288, 0.9699], ["O", 0.5418, 0.0508, 0.7623], ["O", 0.8614, 0.5524, 0.563], ["O", 0.1239, 0.5019, 0.8794], ["O", 0.765, 0.1284, 0.2855], ["Ti", 0.2047, 0.9593, 0.5003], ["O", 0.1907, 0.31, 0.7397], ["O", 0.1569, 0.0968, 0.0749], ["Si", 0.2508, 0.2062, 0.7961], ["O", 0.9319, 0.0584, 0.6951], ["O", 0.7535, 0.3914, 0.6663], ["O", 0.6641, 0.9002, 0.8957], ["O", 0.8012, 0.3572, 0.2259], ["O", 0.0018, 0.2256, 0.2906], ["O", 0.5155, 0.7413, 0.8487], ["O", 0.6668, 0.7973, 0.4666], ["Ti", 0.8848, 0.6931, 0.8097], ["O", 0.4868, 0.0192, 0.5554], ["O", 0.7647, 0.3468, 0.4547], ["O", 0.6442, 0.726, 0.026], ["O", 0.2942, 0.833, 0.4677], ["Ti", 0.5009, 0.5676, 0.3025], ["O", 0.3786, 0.8809, 0.7554], ["O", 0.7284, 0.9762, 0.6161], ["O", 0.9735, 0.0849, 0.9192], ["O", 0.1884, 0.7514, 0.6815], ["Ti", 0.1146, 0.3889, 0.6419], ["O", 0.2763, 0.2335, 0.9255], ["O", 0.0815, 0.8692, 0.3361], ["O", 0.2353, 0.6028, 0.4629], ["O", 0.9954, 0.7267, 0.531], ["Si", 0.6885, 0.7094, 0.1507], ["O", 0.1581, 0.1104, 0.7867], ["O", 0.7533, 0.1852, 0.5942], ["Si", 0.8548, 0.478, 0.6737], ["O", 0.4043, 0.6897, 0.6505], ["O", 0.2973, 0.2969, 0.1784], ["Ti", 0.6112, 0.9239, 0.5522], ["O", 0.2689, 0.0036, 0.6175], ["O", 0.3969, 0.4906, 0.2305], ["O", 0.494, 0.8752, 0.0265], ["O", 0.969, 0.5385, 0.0516], ["O", 0.0036, 0.74, 0.1383], ["O", 0.8625, 0.1887, 0.0849], ["Ti", 0.5183, 0.3117, 0.4203], ["O", 0.3525, 0.0451, 0.0968], ["O", 0.9306, 0.3346, 0.9092], ["O", 0.5713, 0.1937, 0.3553], ["O", 0.9722, 0.4151, 0.6835], ["O", 0.1854, 0.6646, 0.2634], ["Ti", 0.977, 0.8554, 0.4411], ["Ti", 0.3388, 0.7001, 0.5095], ["Ti", 0.7411, 0.4312, 0.3368], ["Ti", 0.2172, 0.2345, 0.0628], ["O", 0.4465, 0.6534, 0.4082], ["O", 0.3776, 0.338, 0.3797], ["Si", 0.165, 0.5682, 0.3548], ["Ti", 0.0355, 0.0332, 0.7974], ["O", 0.0673, 0.9142, 0.5601], ["Si", 0.3154, 0.39, 0.2703], ["O", 0.2458, 0.7076, 0.8745], ["Si", 0.919, 0.6604, 0.0716], ["O", 0.3595, 0.1678, 0.7309], ["O", 0.5816, 0.44, 0.3538], ["O", 0.1134, 0.3172, 0.5109], ["Si", 0.4669, 0.7785, 0.7289], ["O", 0.8249, 0.5601, 0.7749], ["O", 0.892, 0.806, 0.718], ["Ti", 0.0674, 0.1976, 0.426], ["O", 0.1891, 0.5187, 0.663], ["O", 0.8932, 0.7207, 0.9551], ["O", 0.2429, 0.9382, 0.9367], ["O", 0.7563, 0.1484, 0.8654], ["O", 0.0248, 0.6587, 0.7628], ["O", 0.0352, 0.5586, 0.3844], ["O", 0.2026, 0.8872, 0.1395], ["Ti", 0.6429, 0.0482, 0.8647], ["O", 0.7024, 0.8187, 0.2257], ["O", 0.1082, 0.3326, 0.0533], ["O", 0.6007, 0.6279, 0.2131], ["Ti", 0.8765, 0.1958, 0.9384], ["Ti", 0.8458, 0.0691, 0.5759], ["Si", 0.7127, 0.3075, 0.573], ["O", 0.8025, 0.5586, 0.3528], ["O", 0.5746, 0.0409, 0.2059], ["O", 0.5629, 0.0956, 0.9823], ["O", 0.8625, 0.9516, 0.4462], ["O", 0.5645, 0.8304, 0.6584], ["O", 0.1692, 0.0846, 0.4237], ["Ti", 0.9124, 0.6194, 0.4414]]}, "structure_after_r2scan": {"lattice_angstrom": [[12.257, 0.088, -0.301], [0.088, 12.225, -0.365], [-0.301, -0.365, 12.238]], "sites_fractional": [["Ti", 0.432, 0.0581, 0.6651], ["O", 0.7988, 0.6478, 0.132], ["O", 0.9501, 0.1412, 0.504], ["Ti", 0.1152, 0.79, 0.2288], ["Ti", 0.2347, 0.8274, 0.8437], ["Ti", 0.164, 0.599, 0.7963], ["O", 0.868, 0.7526, 0.385], ["Ti", 0.7416, 0.8514, 0.3757], ["Ti", 0.8739, 0.2098, 0.2271], ["O", 0.2037, 0.449, 0.2952], ["Si", 0.6496, 0.0827, 0.2986], ["O", 0.5786, 0.3248, 0.5355], ["O", 0.6597, 0.9975, 0.3963], ["Si", 0.232, 0.9829, 0.0853], ["Ti", 0.4912, 0.0131, 0.0798], ["Si", 0.5891, 0.8266, 0.9336], ["Ti", 0.0429, 0.7836, 0.6814], ["O", 0.0843, 0.887, 0.8042], ["Ti", 0.0256, 0.4316, 0.9763], ["O", 0.5451, 0.0689, 0.7724], ["O", 0.8691, 0.5455, 0.5579], ["O", 0.113, 0.4958, 0.8855], ["O", 0.7722, 0.1171, 0.2742], ["Ti", 0.206, 0.9466, 0.507], ["O", 0.1751, 0.2993, 0.756], ["O", 0.1567, 0.0941, 0.0935], ["Si", 0.2466, 0.1946, 0.7929], ["O", 0.9252, 0.053, 0.6957], ["O", 0.754, 0.3967, 0.6526], ["O", 0.6724, 0.9241, 0.9103], ["O", 0.8085, 0.3447, 0.2193], ["O", 0.004, 0.2139, 0.3037], ["O", 0.5482, 0.766, 0.8156], ["O", 0.6509, 0.811, 0.4686], ["Ti", 0.8837, 0.6956, 0.813], ["O", 0.5055, 0.0745, 0.5461], ["O", 0.7614, 0.3415, 0.4411], ["O", 0.6458, 0.742, 0.0171], ["O", 0.291, 0.8233, 0.4548], ["Ti", 0.5042, 0.5643, 0.2761], ["O", 0.3611, 0.8611, 0.7818], ["O", 0.7204, 0.9826, 0.6185], ["O", 0.9997, 0.1125, 0.9061], ["O", 0.1846, 0.7349, 0.705], ["Ti", 0.1116, 0.3823, 0.6549], ["O", 0.2673, 0.2067, 0.926], ["O", 0.0739, 0.8629, 0.3556], ["O", 0.2465, 0.5959, 0.4605], ["O", 0.9968, 0.7209, 0.5398], ["Si", 0.6824, 0.7106, 0.1409], ["O", 0.167, 0.091, 0.7587], ["O", 0.7479, 0.1882, 0.5819], ["Si", 0.8558, 0.4796, 0.6681], ["O", 0.4189, 0.7032, 0.6296], ["O", 0.2988, 0.2929, 0.1663], ["Ti", 0.6039, 0.9515, 0.5413], ["O", 0.3001, 0.9905, 0.6089], ["O", 0.3922, 0.4882, 0.2112], ["O", 0.489, 0.8831, 0.0003], ["O", 0.9724, 0.545, 0.0622], ["O", 0.9926, 0.7479, 0.1529], ["O", 0.8872, 0.1755, 0.0859], ["Ti", 0.5272, 0.3169, 0.3956], ["O", 0.3529, 0.0307, 0.1226], ["O", 0.9153, 0.3453, 0.9176], ["O", 0.5788, 0.1935, 0.3309], ["O", 0.9696, 0.4136, 0.6883], ["O", 0.1795, 0.663, 0.2684], ["Ti", 0.9757, 0.8488, 0.4587], ["Ti", 0.3533, 0.6969, 0.4893], ["Ti", 0.7455, 0.4248, 0.325], ["Ti", 0.2077, 0.2269, 0.0591], ["O", 0.4552, 0.6494, 0.3862], ["O", 0.3854, 0.3461, 0.364], ["Si", 0.1666, 0.5657, 0.3531], ["Ti", 0.0412, 0.0323, 0.7895], ["O", 0.077, 0.9044, 0.5768], ["Si", 0.3165, 0.3923, 0.2568], ["O", 0.2427, 0.693, 0.8968], ["Si", 0.9141, 0.6641, 0.0767], ["O", 0.3566, 0.1776, 0.7272], ["O", 0.5872, 0.4396, 0.3269], ["O", 0.1145, 0.3087, 0.5215], ["Si", 0.4603, 0.801, 0.7174], ["O", 0.8217, 0.5665, 0.7662], ["O", 0.8923, 0.8039, 0.7235], ["Ti", 0.0653, 0.1858, 0.4399], ["O", 0.1908, 0.5069, 0.6774], ["O", 0.8918, 0.7204, 0.9609], ["O", 0.2338, 0.9264, 0.9633], ["O", 0.758, 0.1558, 0.8814], ["O", 0.0216, 0.6559, 0.7738], ["O", 0.0399, 0.5568, 0.3845], ["O", 0.1948, 0.8896, 0.1653], ["Ti", 0.6378, 0.0686, 0.8855], ["O", 0.6969, 0.8115, 0.233], ["O", 0.1013, 0.3284, 0.0511], ["O", 0.5922, 0.6273, 0.1844], ["Ti", 0.8863, 0.2029, 0.9428], ["Ti", 0.8414, 0.0699, 0.5747], ["Si", 0.7118, 0.3101, 0.5574], ["O", 0.8057, 0.5523, 0.346], ["O", 0.5861, 0.0181, 0.1973], ["O", 0.5484, 0.1113, 0.9962], ["O", 0.86, 0.9455, 0.4608], ["O", 0.507, 0.8947, 0.6424], ["O", 0.1643, 0.0706, 0.4391], ["Ti", 0.9159, 0.6127, 0.4424]]}, "run_times": ["r²SCAN and HSE06 on the channel's crystal in our DFT code (8 atoms): 322 s on 16 vCPUs (Intel Xeon).", "melt and quench of the insulator on the channel with PET-MAD, 10 runs (250 atoms): 665 to 2,977 s each on 16 vCPUs (AMD EPYC, Intel Xeon).", "r²SCAN relaxation of the stack in our DFT code, 10 runs (250 atoms): 241 to 758 s each on 16 vCPUs (AMD EPYC, Intel Xeon).", "melt, quench and vibrations of the glass with PET-MAD, on its energy's gradient, 6 runs (108 atoms): 2,874 to 3,163 s each on 4 vCPUs (Intel Xeon).", "r²SCAN relaxation of the glass in our DFT code, 6 runs (108 atoms): 190 to 304 s each on 16 vCPUs (AMD EPYC).", "levels of the glass in our DFT code, once with HSE06 and twice with dielectric-dependent PBE0, 6 runs (108 atoms): 334 to 1,108 s each on 16 vCPUs (AMD EPYC, Intel Xeon)."]}